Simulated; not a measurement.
{"formula": "CuRuTaO6", "space_group": "Pc", "property": "magnetic ordering temperature, exchange couplings and magnons", "method": {"name": "r²SCAN linear response, with a classical Monte Carlo", "program": "The DFT code and UppASD 6.0.2"}, "notes": ["The spins are turned slightly, with all the electrons free to relax, and the energy is mapped on E = −Σ J e·e over pairs of unit vectors, so a positive J favours parallel spins.", "The magnons are from linear spin-wave theory without anisotropy.", "The response leaves out the U with which the crystal was relaxed.", "The Curie–Weiss temperature is much rougher than an ordering temperature, and can have the wrong sign where couplings compete.", "A coupling's neighbours are the number of such pairs that an atom of its first site has, on average.", "An element's sites are numbered as they come in the structure.", "The values leave out spin–orbit coupling.", "The remaining notes are on the crystal's structure and ground state.", "The magnetic orders were compared without spin–orbit coupling, which is strong on Ru, and can change which is lowest.", "r²SCAN+U can choose the wrong magnetic order, or give one to a crystal that really has none.", "Where Cu is beyond divalent, the gap and the moments can be false: r²SCAN with a U gave both to LaCuO₃, whose films are paramagnetic metals (Wang et al., arXiv:2504.07369, 2025).", "With a U, an order of the d orbitals can distort a crystal far more than it really does."], "caution": "The crystal's structure or ground state is in some doubt; see the notes after the results.", "structure": {"cell": {"a": 4.686, "b": 4.687, "c": 10.085, "beta": 116.38}, "sites": [["Cu", "2a", 0, 0.2461, 0], ["Ru", "2a", 0.3272, 0.2331, 0.3325], ["Ta", "2a", 0.6671, 0.269, 0.6688], ["O", "2a", 0.0248, 0.0608, 0.8297], ["O", "2a", 0.3039, 0.4381, 0.4962], ["O", "2a", 0.3757, 0.0289, 0.1807], ["O", "2a", 0.6049, 0.4785, 0.818], ["O", "2a", 0.6789, 0.0586, 0.4977], ["O", "2a", 0.9696, 0.4315, 0.1681]], "relaxed_in": "r²SCAN+U (U = 3 eV on Cu)", "starting_structure": "a calculated one from the Alexandria database"}, "values": {"neel_temperature_K": 191, "mean_field_temperature_K": 294, "curie_weiss_temperature_K": -133, "model_keeps_the_order": true, "magnon_bandwidth_meV": 129, "fastest_magnon_speed_km_per_s": 24, "slowest_magnon_speed_km_per_s": 16, "mean_spins_with_what_they_induce_μB": {"Cu": 1.03, "Ru": 2.65}, "chief_couplings": [{"pair": "Cu–Ru", "distance_Å": 3.0, "neighbours": 1, "spins": "parallel", "J_meV": 19.4}, {"pair": "Cu–Ru", "distance_Å": 3.54, "neighbours": 1, "spins": "opposed", "J_meV": -27.1}, {"pair": "Cu–Ru", "distance_Å": 3.62, "neighbours": 1, "spins": "parallel", "J_meV": 4.4}, {"pair": "Cu–Ru", "distance_Å": 3.67, "neighbours": 1, "spins": "parallel", "J_meV": 2.7}, {"pair": "Cu–Ru", "distance_Å": 3.74, "neighbours": 1, "spins": "opposed", "J_meV": -6.9}, {"pair": "Ru–Ru", "distance_Å": 4.69, "neighbours": 4, "spins": "opposed", "J_meV": -5.8}, {"pair": "Ru–Ru", "distance_Å": 5.5, "neighbours": 2, "spins": "opposed", "J_meV": -3.2}]}, "ground_state": {"method": "r²SCAN+U", "program": "dft", "energy_above_hull_meV_per_atom": 33, "magnetic_order": "antiferromagnetic"}, "notes_on_the_results": {"notes": ["In this calculation it is an insulator, with a gap of 0.43 eV. That is judged on a k-mesh, between whose points so narrow a gap may close. The moments on O5 (0.18 μB), O2 (0.16 μB), O3 (0.20 μB) and O6 (0.15 μB) count as induced, and not as spins. Induced moments are by Hirshfeld's partitioning.", "All of one atom's couplings add up to: Cu +59.3, Ru +89.2 meV. In such a sum each counts as positive where it favours this order. The model fades them out between 7 and 14 Å, and each sum is of the faded ones, though the chief couplings are given whole. In the model, parallel spins lie 50 meV per spin above this order, with the structure held.", "In the model this order is stable against every small turn, so no spiral, canting or other order lies lower.", "The response is on a k-mesh of 72 points, with a smearing of 0.05 eV.", "Moments on 4d and 5d elements, here Ru, often shrink when they're turned far, which this model leaves out.", "With the same couplings, quantum spins that all had one S would have mean-field and Curie–Weiss temperatures (S + 1)/S times as large as these classical ones. But the model's moments differ in size, and if the real spins do too, no such factor holds.", "On Cu, r²SCAN's magnons are probably too high, as Sr₂CuO₂Cl₂'s are by nearly half.", "The remaining notes are on the crystal's structure and ground state.", "The crystal's relaxation began in space group P4_2nm with 18 atoms in the primitive cell, and didn't keep that symmetry.", "The crystal has moments on Ru, which has no U, and in our tests on such compounds the gap in r²SCAN+U was typically a third of HSE06's."]}, "run_times": {"this_property": ["r²SCAN single point (36 atoms, 36 k-points, spin-polarised, light settings): 33 s on 16 vCPUs (Intel Xeon).", "r²SCAN single point with exchange couplings (36 atoms, 72 k-points, spin-polarised): 22 min on 16 vCPUs (Intel Xeon).", "UppASD, classical Heisenberg Monte Carlo temperature scan with the model's ground state and spin waves (8 spins and 940 couplings per cell, supercells of some thousands of spins): 2.5 min on 2 vCPUs (AMD EPYC).", "Together these used 6.0 vCPU-hours."]}}